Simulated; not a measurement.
{"step": "SiHCH3* → CH3* + SiH*", "face": "CoSi(100)", "about": "Part of a network of reactions for the thermal atomic layer deposition of CoSi on itself. The slab was cut from the crystal at rev-vdW-DF2's lattice (a = 4.419 Å), and is 7.5 Å thick, with its lowest 50% of atoms held and Co and Si outermost. In rev-vdW-DF2 it had the lowest surface energy, by only 1 to 3%, of 29 endings of 6 low-index faces that aren't polar, each in its smallest cell, at chemical potentials midway between those of the film's equilibria with its two neighbouring solids. In rev-vdW-DF2's tests of this slab with Cl, CO and an adatom, a finer k-mesh than the energies' moved an energy of adsorption by up to 0.008 eV (0.5%), a wider cell (where the site was the same) by 0.005 eV (0.3%), and more held layers by 0.01 eV (0.7%), where the percentages are of those energies' mean size. The clean slab has no moment in rev-vdW-DF2, but r²SCAN+rVV10 has a magnetic state that is 20 meV an atom lower, which isn't used.", "method": "Plane-wave PAW DFT in our DFT code. rev-vdW-DF2 made the structures and vibrations, from starts that learned potentials proposed, and r²SCAN+rVV10, optB88-vdW and RPBE are single points on those structures. optB88-vdW is close kin to rev-vdW-DF2, so their agreement shows little, and RPBE has no dispersion, so it binds large fragments too weakly. A star marks what is adsorbed. Each fragment is alone in its cell on a clean face, where a film that grows is crowded and rough. Energies are electronic, with no zero-point energy unless they say so. The slab is Co48Si48, with its lowest 48 atoms held, in a cell of 1.17 nm² by 25 Å, with a dipole correction. Its k-mesh is 2×2 shifted for structures and 3×3 for energies, which are extrapolated from a Gaussian smearing of 0.2 eV. Each energy had a search for lower electronic states. rev-vdW-DF2's also tested for a magnet, and the other methods have spin only where it found one. Wavenumbers are with the slab held still, so by the reduced mass the stretch of a bond to one of its atoms is too low, by up to about half where that atom is much the lighter. Reactants and products are each at their lowest found, and apart, from runs that aren't among those timed here. Atoms count as bonded within 1.22 times the sum of their covalent radii plus 0.1 Å, and hollows of different stacking aren't told apart.", "search": "The learned potential PET-MAD began 18 scans and 40 guesses with the bonds half made, and refined the lowest, which it also tried at 24 other places. Another learned potential climbed from 32 copies of the lowest tops. DFT tried 3 of the lowest paths, and a lower one may exist. Moves between sites and conformers are taken to be faster than the step. One calculator jumped between all these structures, which is the likely cause of any warning on its trajectory's energy.", "known_errors": ["Against 15 barriers of small molecules on Ru, Rh, Ir and NiAl, derived from measurements (three are those of functionals that match molecular beams, one of them RPBE), the mean absolute error was 0.41 eV (46% of the mean size) in rev-vdW-DF2, 0.50 (55%) in r²SCAN+rVV10, 0.35 (39%) in optB88-vdW and 0.16 (18%) in RPBE. On average rev-vdW-DF2 put the 7 from the gas 0.56 eV (77%) too low, the 5 splittings on the surface 0.29 eV (31%) too low and the 3 recombinations 0.28 eV (22%) too high. In rev-vdW-DF2, 29 differences between them of over 0.2 eV (0.87 on average) were 58% off, and 86% had the right sign. So rev-vdW-DF2 missed our pass mark (0.2 eV and 25%, with differences under 50% off and 85% right in sign). RPBE met it. Trends between faces are barely tested. No measured case had a halogen, a precursor or a large ligand, or was on Mo or a silicide.", "A random 162 steps were searched again on PET-MAD alone, about three times as hard and from another seed. In rev-vdW-DF2 its top was over 0.1 eV lower (about 14% of a typical barrier) in 24, and that much higher in 11. Only 10 of the lower ones were converged saddles that lead to the products, and those were at most 0.5 eV lower.", "As a test of the program alone, VASP made r²SCAN+rVV10 single points on the same structures for 1099 steps of smaller fragments without spin. Its barriers differed from our DFT code's by a mean 0.004 eV (0.6% of their mean size), and by at most 0.03."], "outcome": "The top is a saddle that was converged on DFT's forces, with a negative curvature along its mode. DFT relaxations from its two sides gave the structures before and after it. Those could stop at 0.05 eV/Å, so either may be a shelf and no true minimum.", "top_above_the_reactants_eV": {"rev-vdW-DF2": 0.99, "r²SCAN+rVV10": 1.11, "optB88-vdW": 0.96, "RPBE": 1.09, "range": "0.15 eV, 14% of their mean size (0.15 eV without RPBE)"}, "reaction_energy_eV": {"rev-vdW-DF2": 0.53, "r²SCAN+rVV10": 0.65, "optB88-vdW": 0.53, "RPBE": 0.65, "range": "0.12 eV, 20% of their mean size (0.12 eV without RPBE)", "signs": "agree"}, "rates": {"about": "By transition-state theory, at kT/h over the highest in free energy of the top and the two sides, with no tunnelling, diffusion or count of equivalent paths. Where two fragments meet, a constant is per site, and is to be multiplied by both coverages. The adsorbate's atoms vibrate harmonically on a rigid slab, with imaginary modes and those under 50 cm⁻¹ raised to that, which understates the entropy of what is loosely bound.", "°C": [200, 300, 400], "forward": {"rev-vdW-DF2_zero_point_change_to_the_top_eV": -0.01, "rev-vdW-DF2_prefactor_over_the_top_at_300_°C_per_s": "4.0e+12", "log10_rate_constant_per_s": {"rev-vdW-DF2": [2.2, 4.0, 5.3], "r²SCAN+rVV10": [0.9, 3.0, 4.4], "optB88-vdW": [2.4, 4.2, 5.5], "RPBE": [1.1, 3.1, 4.5], "range": [1.5, 1.2, 1.1], "range_without_RPBE": [1.5, 1.2, 1.1]}}, "backward": {"rev-vdW-DF2_zero_point_change_to_the_top_eV": 0.05, "rev-vdW-DF2_prefactor_over_the_top_at_300_°C_per_s": "4.8e+12", "log10_rate_constant_per_s": {"rev-vdW-DF2": [7.2, 8.2, 8.9], "r²SCAN+rVV10": [7.3, 8.2, 8.9], "optB88-vdW": [7.5, 8.4, 9.1], "RPBE": [7.4, 8.4, 9.0], "range": [0.3, 0.2, 0.2], "range_without_RPBE": [0.3, 0.2, 0.2]}}}, "in_rev-vdW-DF2": {"apart": {"SiHCH3*": "Si to 2 Co and 1 Si; H to 1 Co", "CH3*": "C to 1 Co and 1 Si; H to 1 Co", "SiH*": "Si to 2 Co and 2 Si; H to 1 Co"}, "along_the_path": {"before": {"eV_against_the_top_on_the_structures_mesh": -0.58, "parting_C1–Si5_Å": 1.9, "bonded": "Si to 2 Co and 2 Si"}, "top": {"eV_against_the_top_on_the_structures_mesh": 0.0, "parting_C1–Si5_Å": 2.49, "bonded": "C to 1 Co; Si to 3 Co and 1 Si"}, "after": {"eV_against_the_top_on_the_structures_mesh": -0.08, "parting_C1–Si5_Å": 3.9, "bonded": "C to 1 Co and 1 Si; Si to 2 Co and 2 Si"}}, "at_the_top": {"bonds_to_the_slab_Å": {"C1–Co(s)": [2.09], "Si5–Co(s)": [2.19, 2.3, 2.71], "Si5–Si(s)": [2.28]}, "own_bonds_Å": {"C1–H2": 1.1, "C1–H3": 1.1, "C1–H4": 1.1, "Si5–H6": 1.49}, "bader_charge_e": 0.13, "bader_charges_e": {"C1": -0.29, "H2": 0.01, "H3": -0.01, "H4": 0.01, "Si5": 1.02, "H6": -0.6}, "work_function_eV": {"clean": 4.79, "with_it": 4.63}, "d_band_centre_of_the_bonded_atoms_when_clean_eV": -1.15, "largest_move_of_a_slab_atom_Å": 0.29, "wavenumbers_cm-1": "92i 100 130 163 243 371 405 468 645 709 736 1180 1388 1423 2152 2915 2986 3026", "structure_Å": "C1 0.00 0.00 2.12; H2 -0.69 0.85 2.08; H3 0.94 0.41 2.52; H4 -0.39 -0.74 2.84; Si5 1.77 -1.49 1.20; H6 2.33 -1.48 2.58; Co(s) -0.10 -0.68 0.14; Co(s) 2.35 -1.20 -0.90; Si(s) 0.60 -3.01 -0.04; Co(s) 2.81 -3.68 -0.02"}}, "run_times": ["a search for a fragment's poses with the learned potential PET-MAD (102 atoms): 344 s on 16 vCPUs (AMD EPYC).", "a search for a step's saddles with the learned potential PET-MAD (102 atoms): 2,362 s on 16 vCPUs (AMD EPYC).", "rev-vdW-DF2 search for a saddle and its ends in our DFT code, with the learned potential PET-MAD choosing the steps (102 atoms): 1,104 s on 16 vCPUs (AMD EPYC).", "rev-vdW-DF2 relaxation of a slab in our DFT code (96 atoms): 26 s on 16 vCPUs (AMD EPYC).", "rev-vdW-DF2 single point on a slab in our DFT code, with a search for lower electronic states, 3 runs (96 to 102 atoms): 18 to 554 s each on 16 vCPUs (AMD EPYC).", "r²SCAN+rVV10 single point on a slab in our DFT code, with a search for lower electronic states, 2 runs (96 to 102 atoms): 173 to 219 s each on 16 vCPUs (AMD EPYC).", "optB88-vdW single point on a slab in our DFT code, with a search for lower electronic states, 2 runs (96 to 102 atoms): 42 to 81 s each on 16 vCPUs (AMD EPYC).", "RPBE single point on a slab in our DFT code, with a search for lower electronic states, 2 runs (96 to 102 atoms): 36 to 61 s each on 16 vCPUs (AMD EPYC).", "searches for saddles and their ends with a learned potential, and not DFT (102 atoms): 10 s on one shared H100.", "rev-vdW-DF2 force constants of an adsorbate by finite differences in our DFT code (102 atoms): 760 s on 16 vCPUs (AMD EPYC)."]}